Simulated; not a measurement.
{"film": "amorphous In–Ga–Zn oxide (In:Ga:Zn = 5:1:6)", "defect": "one added H", "method": "Plane-wave PAW DFT in VASP 6.6.1, with the potentials In_d, Ga_d_GW, Zn, O and H, at 450 eV, in a periodic amorphous cell of about 72 metal atoms, made self-consistent at the one k-point (¼, ¼, ¼). Each run begins with a rough one in PBEsol, which in a charged cell gives a BRMIX warning, as it starts from neutral atoms. Every run is a single point at a structure that r²SCAN relaxed in our DFT code, in a cell that a learned potential had quenched. A defect's structure is a minimum from a search about one site. It needn't be the lowest there, nor its charge the stable one. The cell has one defect for about 100 O, and a uniform background cancels any charge. Its O are matched to the perfect film's by the least movement, which also names any vacant site, and a distance from the defect is from the nearest of that site and its H. r²SCAN and LAK are meta-GGAs, and HSE06 is a screened hybrid. A quadrupole coupling, as NMR sees it, is C_Q = eQV_zz/h, where V_zz is the largest principal value in size of the electric field gradient at the nucleus, with the atoms at rest and no spin. η is that tensor's asymmetry, from 0 to 1, and near 1 the sign of C_Q means little. Q is 2.85783 for ²H, −25.58 for ¹⁷O, 772 for ¹¹⁵In, 107 for ⁷¹Ga and 122 for ⁶⁷Zn, in mb (Pyykkö, Mol. Phys. 116, 1328, 2018), the last good to 8%. The cores are frozen, so their polarisation is left out. The atoms described are any H, any hydroxyl's O, the nearest metal to any H on metal and, where electrons are trapped, the nearby metal or pair of metals whose spheres gain most s electrons in r²SCAN. Beside an H, those must also match the metals that hold the electrons in our DFT code. If that leaves no O or no metal, the most changed one is added, which is that within 4 Å whose 1s level the defect moves most, up or down. In, Ga and Zn count as bonded to O within 2.65, 2.35 and 2.5 Å, and to H within 2.45, 2.2 and 2.25, and H to O within 1.3.", "film's_making": "The film is modelled by 7 cubic, periodic and stoichiometric cells of 162 atoms, with no surface and no hydrogen of their own. A learned potential cooled each from a melt, at 10 K/ps from 1,900 to 700 K, at no pressure. 1 more of this film's cells was dropped for beginning to crystallise. r²SCAN relaxed the cells to zero pressure, though a cube keeps a shear stress of about 1 GPa, and aged them: it put a vacancy (neutral, and +2) or a proton at each O, or a hydride beside each metal atom, relaxed, undid that and relaxed again, and kept any form that was over 0.04 eV lower with no O–O or metal–metal bond. A wider search can still find lower ones. A sputtered or ALD film isn't made so, and its structure may differ.", "known_errors": "Against PySCF's r²SCAN with all electrons in 11 small molecules, the gradients at In, Ga and Zn were on average 10 to 12% too small with the usual potentials, and 2 to 4% with semicore ones, which free the next s and p shells. With either they were about 4% too small at O, and 3% too large at H. In four cells of amorphous InGaZnO₄, semicore potentials raised In's by 10%, Ga's by 9% and Zn's by 4%. No value here is corrected for that. In five defects' cells with the usual potentials, a cutoff of 600 eV or four k-points moved an element's in r²SCAN by under 1% on average. No larger cell was tried, and no second code has repeated a film.", "lab_check": "Against seven measured couplings of Zn, Ga and O in crystalline oxides and hydroxides, r²SCAN's median miss was 20%, which misses our bar of 15%, LAK's 20% and HSE06's 18%. r²SCAN's were 20 to 26% too small at three Ga, 43% at the one Zn, and up to 17% too large at three O. With semicore potentials, which we tried afterwards, its median miss was 18%. We found none at In or H, or in a film.", "series": "Quadrupole couplings: added H atoms in amorphous In–Ga–Zn oxide (In:Ga:Zn = 5:1:6)", "cell": {"name": "cell 7, site 139", "atoms_with_no_defect": "In30 Ga6 Zn36 O90", "side_Å": 12.73, "film's_density_g/cm³": 6.14}, "charge": "+1", "hydrogen_is": "a hydroxyl", "atoms_within_4_Å_of_the_defect_or_described_below,_by_their_numbers_in_this_cell,_xyz_in_Å": "H 162: 0.00 0.00 0.00; O 155: 0.54 0.72 0.50; O 107: -0.87 -0.99 -0.73; In 2: -1.29 1.40 1.49; O 103: 1.84 -1.64 0.17; Zn 67: 0.13 -0.76 -2.42; O 143: -0.69 -0.59 2.41; In 13: 1.37 -0.61 2.13; In 24: 2.58 0.52 -0.46; O 130: 1.62 0.45 -2.43; In 18: 0.09 -2.96 -0.25; In 21: -2.94 -0.68 -0.93; O 138: -1.23 3.01 0.02; O 149: -3.13 0.77 0.73; O 139: 1.99 2.66 -0.70; Zn 61: -2.03 -2.07 1.77; Ga 30: 1.23 2.32 -2.39; O 111: 3.18 0.65 1.51; O 145: 0.55 -2.67 -2.34; Zn 50: -2.01 2.47 -1.68; O 125: -2.86 0.89 -2.34; O 95: -0.71 -3.54 1.65", "about_this_form": ["A wider search in r²SCAN has since found a lower form at this site and charge."], "nuclei": [{"nucleus": "²H of atom 162", "is": "a hydroxyl's H", "neighbours_(and_how_many_O_each_metal_has)": "nearest O at 1.032 and 1.50 Å; its O has In at 2.18 Å (5 O), In at 2.26 Å (6 O), In at 2.26 Å (6 O)", "C_Q_MHz": {"r²SCAN": 0.128, "LAK": 0.122, "HSE06": 0.128}, "η": {"r²SCAN": 0.14, "LAK": 0.15, "HSE06": 0.14}}, {"nucleus": "¹⁷O of atom 155", "is": "a hydroxyl's O", "neighbours_(and_how_many_O_each_metal_has)": "In at 2.18 Å (5 O), In at 2.26 Å (6 O), In at 2.26 Å (6 O); H at 1.032 Å", "from_the_defect_Å": 1.03, "in_the_perfect_film": "In at 2.09 Å (5 O), Zn at 2.09 Å (5 O), In at 2.15 Å (6 O), In at 2.20 Å (6 O)", "moved_from_there_Å": 0.72, "in_the_perfect_film_in_r²SCAN": {"C_Q_MHz": -3.07, "η": 0.36}, "C_Q_MHz": {"r²SCAN": 4.4, "LAK": 4.42, "HSE06": 4.45}, "η": {"r²SCAN": 0.46, "LAK": 0.63, "HSE06": 0.4}}, {"nucleus": "¹¹⁵In of atom 13", "is": "the most changed metal within 4 Å", "neighbours": "O at 2.08, 2.11, 2.24, 2.26, 2.27 and 2.29 Å; nearest metal In at 3.07 Å", "from_the_defect_Å": 2.6, "in_the_perfect_film": "O at 2.08, 2.13, 2.15, 2.25, 2.25 and 2.35 Å; nearest metal Zn at 2.99 Å", "moved_from_there_Å": 0.06, "in_the_perfect_film_in_r²SCAN": {"C_Q_MHz": -199, "η": 0.4}, "C_Q_MHz": {"r²SCAN": -241, "LAK": -239, "HSE06": -256}, "η": {"r²SCAN": 0.26, "LAK": 0.24, "HSE06": 0.24}}], "other_atoms_within_4_Å": {"columns": "the atom (and its neighbours), its distance from the defect in Å, C_Q in MHz in the perfect film in r²SCAN, the same here in r²SCAN, LAK and HSE06, and η here in r²SCAN", "rows": ["O 107 (In2Zn) 1.50 3.15 2.36 2.19 2.50 0.21", "In 2 (5 O) 2.41 -172 49 48 53 0.72", "O 103 (In4) 2.47 2.91 2.82 2.70 2.91 0.29", "Zn 67 (4 O) 2.53 17.2 16.2 16.6 16.5 0.55", "O 143 (In2Zn2) 2.57 -2.98 -3.04 -3.02 -3.16 0.84", "In 24 (6 O) 2.67 252 238 236 250 0.80", "O 130 (InGaZn2) 2.96 -1.92 -1.98 -1.92 -2.01 0.30", "In 18 (6 O) 2.97 -145 -138 -137 -149 0.56", "In 21 (6 O) 3.16 121 -127 -127 -134 0.95", "O 138 (InZn3) 3.25 2.33 2.39 2.23 2.49 0.69", "O 149 (In2Ga) 3.31 -5.55 5.30 4.94 5.56 0.97", "O 139 (InGaZn2) 3.39 3.77 3.46 3.32 3.58 0.91", "Zn 61 (4 O) 3.40 27.1 28.3 28.9 28.6 0.32", "Ga 30 (4 O) 3.55 -13.9 15.3 15.5 15.8 0.93", "O 111 (In3Zn) 3.58 -3.29 2.58 2.38 2.65 0.84", "O 145 (InZn3) 3.59 -2.76 -2.69 -2.60 -2.71 0.21", "Zn 50 (4 O) 3.60 -23.6 -22.5 -22.9 -23.7 0.55", "O 125 (In3Zn) 3.80 3.05 3.21 2.94 3.43 0.21", "O 95 (InZn2) 3.97 -3.35 -3.19 -3.00 -3.37 0.77"]}, "run_times": ["r²SCAN ground state, with core levels and field gradients, in VASP, 2 runs (162 to 163 atoms): 569 to 623 s each on 16 vCPUs (Intel Xeon).", "LAK ground state, with core levels and field gradients, in VASP (163 atoms): 685 s on 16 vCPUs (AMD EPYC).", "HSE06 ground state, with core levels and field gradients, in VASP (163 atoms): 3,281 s on 16 vCPUs (AMD EPYC)."]}